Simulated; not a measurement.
{"formula": "Ag2PS5", "space_group": "Cm", "property": "optical response and colour of a metal", "method": {"name": "r²SCAN+rVV10", "program": "dft", "known_error": "In our tests on 21 metals, its reflectance near 633 nm missed the measured one by 4 percentage points in the median, but by 19 to 28 in copper, TiN and AuAl₂, and in an earlier test by 38 in VN."}, "notes": ["The spectrum is that of independent particles, without local fields or spin–orbit coupling. The free electrons' damping isn't calculated, but taken as 0.1 eV. The transitions between bands are smeared by 0.1 eV, and their lifetimes, which would smooth peaks and dips, are left out.", "A reflectance is a flat surface's at normal incidence, and the colour is that of its mirror reflection in daylight. They and ε are means over polarisations. The film is free-standing and has that mean ε, and the sunlight is AM1.5G. The sphere is far smaller than the wavelength, and a value for a range is a mean over photon energy. The dip is the lowest clear local minimum from 390 to 750 nm, and its place is only rough.", "r²SCAN+rVV10 puts the filled d bands of Ag too high, so any transitions from them begin too low, in a true metal by some tenths of an eV.", "The lowest plasmon is taken as the first energy at which ε₁ rises through zero with an ε₂ under 2, or under 5 if that zero is sharp. The strongest peak of energy loss can lie far higher. Over 8 eV ε₁ often grazes zero, so the plasmon can be many eV wide, and another zero could have counted. Its energy hasn't been tested against measurement."], "caution": "The crystal's structure or ground state is in some doubt; see the notes after the results.", "values": {"unscreened_plasma_energy_of_free_electrons_eV": 2.07, "least_unscreened_plasma_energy_over_polarisations_eV": 0.62, "polarisation_of_plasmon_and_onset": "in the direction in which the crystal conducts best", "lowest_plasmon_eV": 18.23, "interband_onset_eV": 0.36, "reflectance_percent": {"450 nm": 19, "550 nm": 21, "633 nm": 18, "650 nm": 18}, "permittivity_at_633_nm": {"ε1": 5.6, "ε2": 1.8}, "dip_in_reflectance": {"wavelength_nm": 480, "reflectance_percent": 17}, "interband_ε2": {"0.5 eV": 3.5, "0.75 eV": 4.3, "1 eV": 2.7, "1.25 eV": 2.9, "1.5 eV": 3.7, "2 eV": 1.9, "3 eV": 1.7, "5 eV": 6.2}, "colour_CIELAB": {"L*": 52, "a*": -2, "b*": 3, "C*": 3}, "sunlight_absorbed_by_an_opaque_piece_percent": 77, "daylight_through_a_10_nm_film_percent": 72, "width_of_hyperbolic_range_eV": 0.2, "absorption_of_a_small_sphere_in_water_um2_per_um3": {"400 to 700 nm": 6.2, "700 to 1350 nm": 6.6}, "mean_interband_ε2_from_800_to_2500_nm": 3.7}, "structure": {"cell": {"a": 7.622, "b": 9.842, "c": 5.519, "beta": 122.11}, "sites": [["Ag", "4b", 0, 0.2363, 0], ["P", "2a", 0.2551, 0, 0.6144], ["S", "2a", -0.1034, 0, 0.7905], ["S", "2a", 0.4312, 0, 0.0421], ["S", "2a", 0.9248, 0, 0.4476], ["S", "4b", 0.3099, 0.18, 0.4817]], "relaxed_in": "r²SCAN+rVV10", "starting_structure": "a calculated one from the Alexandria database"}, "ground_state": {"method": "r²SCAN+rVV10", "program": "dft", "energy_above_hull_meV_per_atom": 106, "magnetic_order": "none"}, "notes_on_the_results": {"notes": ["The free electrons' plasma energy is 2.07 eV (2.6 along b, 2.4 nearly perpendicular to the ab plane and 0.6 at 6° from a). The plasmon is given for light polarised in the direction in which the crystal conducts best. That polarisation's ε₁ first rises through zero at 0.98 eV, but with an ε₂ of 4.1 that is too damped to count as a plasmon. With such a loss a zero counts only if its width is under a fifth of its energy, and this one's width is 0.41 eV. The lowest zero that is sharp, or has little loss, is the plasmon at 18.23 eV.", "Up to 8 eV, the mean ε₂ of the transitions between bands has 5 peaks, of which the lowest in energy and the most prominent are 5.5 at 0.6 eV, 4.0 at 1.4 eV, 3.2 at 2.2 eV and 6.8 at 5.2 eV. For light polarised in the direction in which the crystal conducts best, the ε₂ of the transitions between bands first reaches 1 at 0.36 eV. A clear window, in which it stays under 1 just above the plasmon, is looked for only where the plasmon lies under 5 eV.", "At 633 nm, depending on the polarisation, the reflectance runs from 15 to 22%, a contrast of 7 points.", "Between 0.5 and 5 eV, a small sphere of it in water absorbs with its most prominent peak at 2.44 eV, where its cross-section for each volume is 9.5 μm² per μm³ and ε is 2.8 + 4.7i for the polarisation that absorbs most. By 5 eV that cross-section has risen further, to 28. The sphere's plasmon needs ε₁ near −3.5 and a small ε₂.", "From 0.3 eV, the lowest energy that is looked at, to 0.50 eV the crystal is hyperbolic: ε₁ is negative for one polarisation and positive for another, and in both larger in size than ε₂. The loss matters least at 0.32 eV, where ε is −47 + 19i along b and 3.7 + 1.1i at 8° from a. Its upper end is set by the negative ε₁, and just beyond it ε is −7.1 + 7.6i at 45° from c.", "The remaining notes are on the crystal's structure and ground state.", "The crystal's relaxation moved far from the starting structure."]}, "run_times": {"this_property": ["r²SCAN+rVV10 single point with independent-particle optics (8 atoms, 360 k-points, 90-point k-mesh for the optics, 87 bands, k·p interpolation between the k-points): 25 s on 16 vCPUs (AMD EPYC)."]}}